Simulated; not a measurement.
{"formula": "AuAlTe", "space_group": "C2/m", "property": "lattice thermal conductivity", "of": {"temperature_K": 600}, "method": {"name": "the phonons' Boltzmann equation with three-phonon, four-phonon and isotope scattering but none by electrons, and wave-like tunnelling between branches, on forces from r²SCAN+rVV10", "program": "The DFT code, phono3py 4.13 and FourPhonon 1.3, with our own scripts for the force constants", "known_error": "In our test of r²SCAN+rVV10 near 300 K on 14 crystals of layers or chains, and none of molecules, it was typically a factor of 1.4 from the measured value, and mostly too high. None of those was a metal or a magnet, or held hydrogen."}, "notes": ["The crystal is taken as perfectly ordered, and any mixing of its elements on one kind of site, as in a solid solution, would usually lower the conductivity, and greatly if their masses differ widely.", "The conductivity is a mean over directions, for the perfect lattice as it is at 0 K, whether or not that survives to this temperature.", "The force constants were fitted to the forces in 244 randomly displaced supercells, without the long-range forces of Born charges, which need a gap.", "Across weak bonds the value is the least sure: in three layered crystals, other random supercells moved it by 11 to 24%, and the ratio of the best direction to the worst by up to 37%.", "The strongest bonds set the cubic forces' share, which says little of a loosely held atom.", "The carriers' medians are weighted by the heat that each mode carries, and that of the free path needn't be the product of the other two. These medians follow whichever modes still carry the heat, so more scattering can raise them.", "The carriers' speed along a direction is only its part that way, and the figures that name no direction are of the mean.", "Branches are counted from the lowest at each wavevector.", "The phonons' mesh has 2,310 wavevectors, and a listed mode's share of the heat is that of all its equivalent wavevectors together. The modes nearest Γ also stand for the longer waves that the mesh misses, so their shares, and those of the lowest frequencies, depend on the mesh. The four-phonon rates are sampled at random, so the lifetime and share of a mode that is scattered mostly that way can be far off.", "Tunnelling between branches is in the conductivity, and is left out of the shares of the heat and of the medians.", "The heat capacity and the diffusivity too are the vibrations' alone.", "The supercells' electrons are smeared by 0.2 eV, which weakens any anomaly that comes from the Fermi surface.", "Wavevectors q are in the reciprocal axes of the conventional cell.", "The values leave out spin–orbit coupling."], "structure": {"cell": {"a": 11.19, "b": 4.342, "c": 6.72, "beta": 116.63}, "sites": [["Au", "4i", 0.071, 0, 0.3308], ["Al", "4i", 0.3225, 0, 0.4783], ["Te", "4i", 0.3934, 0, 0.15]], "relaxed_in": "r²SCAN+rVV10", "starting_structure": "a calculated one from the Alexandria database"}, "values": {"conductivity_W_per_m_K": 2.1, "conductivity_by_axis_W_per_m_K": {"a": 2.6, "b": 2.9, "c": 1.3}, "principal_conductivities_W_per_m_K": [0.83, 2.6, 2.9], "isotopically_pure_conductivity_W_per_m_K": 2.1, "conductivity_in_100_nm_grains_W_per_m_K": 1.6, "conductivity_by_axis_within_one_100_nm_grain_W_per_m_K": {"a": 1.9, "b": 2.4, "c": 0.93}, "frequency_below_which_heat_is_carried_in_100_nm_grains_cm-1": {"50%": 35, "90%": 83}, "percent_of_heat_by_the_lowest_three_branches_in_100_nm_grains": 80, "lattice_thermal_diffusivity_mm2_per_s": 1.3, "isochoric_heat_capacity_MJ_per_m3_K": 1.67, "heat_carriers": {"median_free_path_nm": 19, "median_speed_km_per_s": 1.7, "median_lifetime_ps": 10, "percent_of_heat_capacity_that_carries_half_the_heat": 1.9}, "heat_carriers_along_the_best_direction": {"median_speed_km_per_s": 1.3, "median_lifetime_ps": 8.0, "percent_of_heat_capacity_that_carries_half_the_heat": 1.9}, "heat_carriers_along_the_worst_direction": {"median_speed_km_per_s": 0.86, "median_lifetime_ps": 13, "percent_of_heat_capacity_that_carries_half_the_heat": 0.7}, "frequency_below_which_heat_is_carried_cm-1": {"50%": 30, "90%": 72}, "percent_of_heat_by_frequency_cm-1": {"0 to 10": 8, "10 to 20": 19, "20 to 30": 23, "30 to 40": 18, "40 to 50": 13, "50 to 60": 5, "60 to 70": 4, "70 to 80": 2, "80 to 90": 2, "90 to 100": 2, "over 100": 4}, "percent_of_heat_by_branch": {"1": 36, "2": 29, "3": 20, "4": 3, "5": 4, "6": 2, "7 to 18": 7}, "modes_that_carry_the_most_heat": [{"branch": 1, "at": "q = (1/7, 0, −1/11)", "equivalent_wavevectors": 2, "frequency_cm-1": 7, "speed_km_per_s": 2.4, "lifetime_ps": 120, "percent_of_heat": 1.6}, {"branch": 3, "at": "q = (1/7, 1/15, −1/11)", "equivalent_wavevectors": 4, "frequency_cm-1": 24, "speed_km_per_s": 3.5, "lifetime_ps": 29, "percent_of_heat": 1.5}, {"branch": 3, "at": "q = (1/7, 0, −1/11)", "equivalent_wavevectors": 2, "frequency_cm-1": 17, "speed_km_per_s": 3.2, "lifetime_ps": 60, "percent_of_heat": 1.4}, {"branch": 1, "at": "q = (1/7, 0, 0)", "equivalent_wavevectors": 2, "frequency_cm-1": 7, "speed_km_per_s": 2.4, "lifetime_ps": 120, "percent_of_heat": 1.4}, {"branch": 3, "at": "q = (0, 1/15, 0)", "equivalent_wavevectors": 2, "frequency_cm-1": 19, "speed_km_per_s": 3.5, "lifetime_ps": 41, "percent_of_heat": 1.3}, {"branch": 2, "at": "q = (1/7, 0, −1/11)", "equivalent_wavevectors": 2, "frequency_cm-1": 7, "speed_km_per_s": 2.2, "lifetime_ps": 110, "percent_of_heat": 1.2}, {"branch": 2, "at": "q = (0, 1/15, 1/11)", "equivalent_wavevectors": 4, "frequency_cm-1": 14, "speed_km_per_s": 2.5, "lifetime_ps": 46, "percent_of_heat": 1.2}, {"branch": 3, "at": "q = (1/7, 0, 0)", "equivalent_wavevectors": 2, "frequency_cm-1": 16, "speed_km_per_s": 3.3, "lifetime_ps": 45, "percent_of_heat": 1.1}], "heat_capacity_weighted_anharmonic_linewidth_percent_of_frequency": 3.2, "cubic_forces_at_classical_thermal_displacements_percent_of_harmonic": 28, "four_phonon_percent_of_heat_carrying_phonons_scattering": 16, "tunnelling_percent_of_conductivity": 5}, "ground_state": {"method": "r²SCAN+rVV10", "program": "dft", "energy_above_hull_meV_per_atom": 59, "magnetic_order": "none"}, "notes_on_the_results": {"notes": ["The direction of the lowest principal value lies 4° from the normal to a and b.", "In r²SCAN+rVV10 the crystal has no gap, or one of under 0.1 eV. Heat that electrons carry, which is most of a good metal's, is left out, and so is their scattering of phonons. In our test, InAs, InSb and black phosphorus, whose calculated gaps are under 0.1 eV, came within 13% of their measured conductivities. Cu, TiC and θ-TaN came within 15% of the lattice's part in published calculations that have that scattering, but W was 4 times as high. Al was about 2 to 3.5 times as high as published even without it. TiN, HfN, TaC and NbC, which were checked for their high values, were 4 to 9 times as high as published lattice parts.", "The conductivity would be 26% higher without four-phonon scattering, and 4% lower in the relaxation-time approximation.", "Our own correction for the longest sound waves, which phono3py's mesh samples poorly, gives 8% of the conductivity.", "The grains' walls are taken to scatter every phonon. The conductivity in grains includes 0.10 W/(m K) of tunnelling, which was calculated again with the walls' scattering added to the modes' widths. The values by axis within one grain include tunnelling.", "Tunnelling isn't calculated again for the mean values without four-phonon scattering and with one isotope of each element, but is held at 0.09 W/(m K).", "By the fitted force constants, the lowest optical mode at Γ is 51 cm⁻¹, moving the atoms mostly along c, with 97% of its kinetic energy on Au; and the lowest mode of the waves that double the cell, at q = (0, 0, 1/2), is 27 cm⁻¹, moving the atoms mostly along b, with 62% of its kinetic energy on Au and 30% on Te. Under 40 cm⁻¹ the fit can be off by tens of cm⁻¹, and can hide a weak instability. A mode can be low because its atoms are heavy, so these shares needn't show which atom is held most loosely.", "A separate calculation of its harmonic spectrum, by frozen waves, found no imaginary mode at its own wavevectors."]}, "run_times": {"this_property": ["Drawing of randomly displaced supercells: 2 s on 4 vCPUs (AMD EPYC).", "r²SCAN+rVV10 single point, 248 runs: from 5 s (18 atoms, 36 k-points) to 38 s (30 atoms, 4×4×4 k-mesh) on 16 vCPUs, summing to 56 min.", "phono3py and FourPhonon, phonon Boltzmann transport with three-phonon scattering and randomly sampled four-phonon processes, after a fit of force constants to given forces (6 atoms, 2,310 three-phonon q-points): 9.8 min on 16 vCPUs (AMD EPYC).", "Together these used 18 vCPU-hours."]}}